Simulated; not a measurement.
{"formula": "Cu7Ga", "space_group": "Fm-3m", "property": "plasma frequency and Fermi velocity", "method": {"name": "r²SCAN", "program": "The DFT code and BoltzTraP2 26.3.1", "known_error": "In our tests on 28 metals, its plasma frequencies missed the measured ones by 13% in the median and were mostly too high, most of all in the magnets Fe and FeSn, at 1.7 and 2.6 times the measured."}, "notes": ["BoltzTraP2 interpolated the bands from 195 irreducible k-points. The sums over the Fermi surface are at 300 K, without spin–orbit coupling. The plasma frequency is Drude's, unscreened. All electrons are taken to have one mean free path λ, which isn't calculated. Correlations that make electrons heavier are left out."], "values": {"plasma_frequency_eV": 7.63, "rms_fermi_velocity_1e5_m_per_s": 10.0, "resistivity_times_mean_free_path_1e-16_ohm_m2": 8.81}, "structure": {"cell": {"a": 7.226}, "sites": [["Cu", "4a", 0, 0, 0], ["Cu", "24d", 0, 0.25, 0.25], ["Ga", "4b", 0.5, 0.5, 0.5]], "relaxed_in": "r²SCAN", "starting_structure": "a calculated one from the Alexandria database"}, "ground_state": {"method": "r²SCAN", "program": "dft", "energy_above_hull_meV_per_atom": 3, "magnetic_order": "none"}, "notes_on_the_results": {"notes": ["On their own k-mesh, these sums have 0.26 states per eV and atom at the Fermi level."]}, "run_times": {"this_property": ["r²SCAN single point with band energies, 3 runs (8 atoms, 8×8×8 k-mesh): from 8 s (bands at 35 k-points) to 14 s (bands at 195 k-points) on 4 vCPUs (AMD EPYC), summing to 33 s.", "r²SCAN single point with band energies, 2 runs (8 atoms, 8×8×8 k-mesh, bands at 320 k-points): 11 to 13 s each on 16 vCPUs (AMD EPYC).", "BoltzTraP2, band interpolation and Boltzmann transport, 3 runs (8 atoms, 4 bands): from 9 s (84 irreducible k-points) to 11 s (195 irreducible k-points) on 4 vCPUs (AMD EPYC), summing to 30 s.", "Together these used 11 vCPU-minutes."]}}